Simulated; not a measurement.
{"series": "The residual resistivity of silicides with Nb on sites of the other element, about 12 for each 100 of all the crystal's sites", "what_changes": "the host", "about": "These values are gathered from the members' own records, and the series may have further members that aren't given here. A pair of members is compared in the methods that have both. The methods disagree on it if two put it in opposite orders, each by more than any stated margin, and it's otherwise too close to tell if one is within that margin. Signs are counted likewise. A percentage is null where the mean size is within the margin. Agreement between methods doesn't show that they're right.", "quantities": [{"quantity": "the residual resistivity, in µΩ·cm", "methods_and_checks": ["The Kubo–Greenwood formula on plane-wave DFT in VASP, with our own extrapolation from an added scattering rate η to none, in three random supercells of about 200 sites, with their atoms at rest after relaxations by a learned potential and then PBEsol. The cells' scatter leaves a value unsure by several per cent or more, in all the methods alike, so close members' order is unsure. We didn't calculate whether a crystal would hold so much disorder. We compared about 680 of our results with about 3 defects for each 100 sites, in PBEsol, with the dilute limit by another method and program, which they needn't match exactly. In hosts with ample carriers, about 530 defects with no spin gave a median of 0.99 times that limit, with four fifths between 0.78 and 1.22 times, and all between 0.3 and 2.5. Another 70 weak scatterers, whose limit is under 5 µΩ·cm, gave 0.8 to 2.3 times, and 34 that were run with spin 0.2 to 1.9. In semimetals and other hosts with few carriers, 46 gave 0.1 to 3.3 times. That leaves out the cases that we call unresolved and ten whose guests lay in another place, and no larger amount was compared. The functionals share these errors, so their spread is no bound on them. This method narrowly passed its lab check on crystals. r²SCAN (or PBEsol, for three with moments) was off by a factor of 1.32 on average, where our limit for passing is 1.35, against the measured residual resistivities of 21 crystals with 2 to 26% of vacancies or solutes. It gave 0.6 to 1.3 times the measured value, but 3.5 times for one nitride whose perfect crystal is unstable. It put in the right order all ten pairs that differ only in amount, and whose measured values differ by over 20%. None had interstitials or exchanged atoms, and none was of NiAl, TiN, Ru, Mo, Rh or Ir."], "members": [{"member": "NiSi (MnP type), with 12.0 for each 100 of all its sites, which is 24% of its Ni sites", "note": "In the relaxation up to 20% of a cell's atoms on sites moved by over 0.6 Å, so the lattice has partly rebuilt itself, and the name says only how it began. A cell changed its shape by 8%, which a film's surroundings might not allow. A relaxation stopped early, with forces of up to 0.21 eV/Å and pressures of up to 0.2 GPa.", "r²SCAN": 213.0, "PBEsol": 206.0, "LDA": 204.0}, {"member": "TiSi2 (C54), with 11.9 for each 100 of all its sites, which is 36% of its Ti sites", "note": "In r²SCAN, PBEsol and LDA a higher range of η moves the value by over 20%.", "r²SCAN": 20.6, "PBEsol": 20.6, "LDA": 20.4}], "agreement": {"margin": 2.0, "all methods": {"on_each_member's_sign": {"agree": 2, "disagree": 0}, "on_each_pair's_order": {"agree": 1, "disagree": 0}}, "PBEsol against r²SCAN": {"on_each_member's_sign": {"agree": 2, "disagree": 0}, "on_each_pair's_order": {"agree": 1, "disagree": 0}, "mean_difference": -3.5, "mean_absolute_difference_as_percent_of_the_mean_size": 3.0, "mean_absolute_difference_in_changes_between_members_as_percent_of_their_mean_size": 3.6}, "LDA against r²SCAN": {"on_each_member's_sign": {"agree": 2, "disagree": 0}, "on_each_pair's_order": {"agree": 1, "disagree": 0}, "mean_difference": -4.6, "mean_absolute_difference_as_percent_of_the_mean_size": 3.9, "mean_absolute_difference_in_changes_between_members_as_percent_of_their_mean_size": 4.6}}}]}